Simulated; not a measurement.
{"formula": "CsKAl2Cl8", "space_group": "R-3", "property": "orbital make-up of the electronic states", "method": {"name": "r²SCAN+rVV10, with Löwdin's projections of the states", "program": "our DFT code", "known_error": "In our tests on 61 crystals, our DFT code and VASP agreed within 0.05 eV on a centre and 1 point on a share nine times in ten, but another choice of orbitals often changes a share by 10 to 60% of itself, and typically moves a centre by 0.1 eV, or by 0.3 for an early metal's d and 0.7 for a metal's p."}, "notes": ["Our DFT code projects the states on free atoms' orbitals, made orthogonal by Löwdin's method, and our own script averages over energy, so counts and shares are approximate.", "A shell's centre is the mean energy of the middle 80% of its filled states, over all its element's atoms, and its marks are the means around their 10% and 90% points. Its count includes its share of the bonds, so a formally empty shell has one too.", "Energies are from the valence-band top, and states are counted down to −17 eV. A shell may have gaps between its marks, so its centre is a mean and needn't be a level. Weight in a distant band can pull a mark far out, and the centre too.", "The shares of the highest filled and the lowest empty state are means over any states that are degenerate with them. Those within 0.3 eV can differ, since a flatter band nearby can outweigh that state.", "The empty d shell of Cs isn't projected on, so the other atoms' shares take in part of that weight.", "These states are calculated without spin–orbit coupling, which would split Cs 5p.", "The remaining notes are on the crystal's structure and ground state.", "The gap of a halide in r²SCAN+rVV10 is typically 25 to 35% too narrow, by our tests."], "caution": "Some of these results are doubtful; see the notes after them.", "values": {"filled_shells": {"Cs 5p": {"electrons_per_atom": 6.0, "centre_eV": -5.42, "lower_mark_eV": -5.4, "upper_mark_eV": -5.1}, "K 3p": {"electrons_per_atom": 6.0, "centre_eV": -10.9, "lower_mark_eV": -10.9, "upper_mark_eV": -10.9}, "Al 3p": {"electrons_per_atom": 1.5, "centre_eV": null, "lower_mark_eV": null, "upper_mark_eV": -1.6}, "Cl 3p": {"electrons_per_atom": 5.5, "centre_eV": -1.08, "lower_mark_eV": -2.8, "upper_mark_eV": -0.1}}, "shares_within_0.3_eV_of_the_valence_band_top_percent": {"Cl 3p": 99, "the rest": 1}, "shares_within_0.3_eV_of_the_conduction_band_bottom_percent": {"Cl 3p": 7, "the rest": 92}, "shares_of_the_highest_filled_state_percent": {"Cl 3p": 99, "the rest": 1}, "shares_of_the_lowest_empty_state_percent": {"Cl 3p": 5, "the rest": 95}}, "structure": {"cell": {"a": 6.639, "c": 28.102}, "sites": [["Cs", "3a", 0, 0, 0], ["K", "3b", 0, 0, 0.5], ["Al", "6c", 0, 0, 0.2553], ["Cl", "6c", 0, 0, 0.3316], ["Cl", "18f", 0.006, 0.3903, 0.4367]], "relaxed_in": "r²SCAN+rVV10", "starting_structure": "a calculated one from the Alexandria database"}, "ground_state": {"method": "r²SCAN+rVV10", "program": "our DFT code", "energy_above_hull_meV_per_atom": 7, "magnetic_order": "none"}, "notes_on_the_results": {"notes": ["Part of Al 3p lies far down, among the s bands, which pull its lower mark down to −13.5 eV, and can pull its centre too, which comes out at −6.84 eV, so neither is given as a value.", "The highest energy at which Cs 5p holds most of the states is −5.35 eV, and the next band begins 1.30 eV above that. The highest energy at which K 3p holds most of the states is −10.85 eV, and the next band begins 5.40 eV above that.", "The rest of the states lies in shells that aren't named, such as most elements' outer s, or in no orbital, as between the atoms. At the conduction-band bottom it is so large that the named shells are a poor description. Most metals' empty p shells aren't projected on, so their neighbours' counts and shares take in part of that weight."]}, "run_times": {"this_property": ["Our DFT code, r²SCAN+rVV10 single point with density of states (12 atoms, 5×5×5 k-mesh, 10×10×10 k-mesh for the density of states): 44 s on 16 vCPUs (Intel Xeon)."]}}